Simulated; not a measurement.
{"what": "The least recoil energy that knocks AlCl off a surface, as in sputtering and in the ion step of plasma atomic layer etching", "surface": "bare α-Al₂O₃(0001), then modified (O replaced by 2 Cl: 4 in the cell, or 2.9 per nm²)", "kick": "It's given to the group AlCl, led by its Al, along the outward normal. All its atoms get the same velocity, whereas a real collision usually hits one. Of a recoil of the Al alone, only 43% would be the motion of the group as a whole, so its threshold could be quite different.", "series": "Other records change the material, its ending, the modifier, its coverage, the kicked atoms or the angle.", "method": "Born–Oppenheimer molecular dynamics in plane-wave PAW DFT, with r²SCAN in VASP, a cutoff of 400 eV and no dipole correction. It has Γ alone, Gaussian smearing of 0.08 eV, whose free energy it follows, and the PAW files Al, Cl and O.", "search": "The kicked atoms are given one common velocity, and the rest start still, at 0 K. Velocity Verlet moves them on VASP's forces, with no thermostat and a time step that keeps each move under about 0.1 Å. As bonds stretch, the electrons are solved again from spin-polarised starts, and a lower state is taken. A trial near the threshold then goes back to about where that state became the lower. The energy that it still gains is added to the outward motion of the kicked atoms and their ligands. A trial ends once the leading atom has turned back, or has come clear, with whatever it carries, by 2.5 Å more than the covalent radii's sum and at least 4 Å, or by 0.8 Å less once it's over the whole slab and pulled by under 0.2 eV/Å. One that does neither in 1.6 ps or 700 steps, or that nears the slab's next image, counts as not leaving. One that is clear counts as leaving if it has energy to spare. That is its kinetic energy along the normal, less the binding that remains and the numerical drift of the total energy, of which a hot molecule, or one with atoms that weren't kicked, is charged only its rise's share. The binding comes from the slab and the fragment calculated apart, each neutral and as it stands. Kicks are tried until one that takes it off and one that doesn't lie within 6%. That assumes that a stronger kick never does less, which can fail where the atom runs into others or can take them with it. Where that seemed likely, a weaker kick was tried too.", "limits": "This is one site and one direction, and counts only the first flight. What leaves is taken to be neutral, and the electrons stay in their lowest state that was found. Their total spin is free to change, which a real flight may be too quick for, and would then cost more. There are no vibrations, which would spread the threshold, and no spin–orbit coupling, which would lower it for a heavy open-shell atom. It isn't the ion energy at which sputtering begins, since an ion passes on only part of its energy, and that has to be turned outwards.", "check_against_measurements": "Three thresholds in r²SCAN were checked against electron-beam damage. A threshold's largest part is the energy to free an atom, which was checked by 24 elements' cohesive energies, without zero-point or spin–orbit terms. In r²SCAN those are a mean of 0.36 eV (6%) off, and the differences between elements 0.51 eV (25%), of which 94% have the right sign. The three thresholds meet the marks that were set beforehand, and those differences miss theirs, of 20%. Neither check has a surface of this sort, so it's unchecked.", "slab": "Al₅₆Cl₈O₈₀, over 137 Å². The slab was cut from the bulk crystal, with 4 Al–O₃–Al layers, of which the lowest is held. Its back is bare and relaxed. The modified layer is the lowest, in r²SCAN+rVV10 in our DFT code, of those that learned potentials proposed after 8,067 trial structures. A plasma leaves a layer that is less ordered, and often thicker. Its lattice is r²SCAN+rVV10's, from our DFT code. Its free atoms were relaxed in r²SCAN in VASP, to a largest force of 0.03 eV/Å.", "threshold_in_r²SCAN": {"eV": 9.01, "between_eV": [9.001, 9.496], "found": "where the spare energy vanishes, by interpolation", "the_Al_leaves_just_above_it_as": "AlCl₃", "note": "After a kick of 9.001 eV, AlCl₃ comes clear, but too slowly along the normal to get away. It then still has 0.8 eV of sideways motion, and wasn't followed further, so it might bounce off, and a kick under this threshold remove it in the end."}, "the_kicked_atoms": {"about": "In r²SCAN, before the kick. Bonds are judged by distance, up to 1.25 times the covalent radii's sum, but none is counted between a compound's cations, and only one for an H on a non-metal. Bader's charges scatter by about 0.1 e between like atoms.", "kicked_mass_Da": 62.4, "depth_of_the_Al_under_the_highest_atom_Å": 1.64, "bonds_to_the_rest_Å": {"Al–O": [1.78, 1.85], "Al–Cl": [2.33, 2.54]}, "bonds_within_the_group_Å": {"Al–Cl": [2.13]}, "in_the_way": "Going straight, a kicked Al would pass 1.86 Å from Cl 139. They're 2.33 Å apart at rest, and their covalent radii sum to 2.23. That atom is carried off too.", "Bader_charges_e": {"the_kicked_Al": 2.44, "the_whole_group": 1.65, "mean_of_the_atoms_that_hold_it": {"Cl": -0.81, "O": -1.67}}, "the_slab's_gap_on_these_k_points_eV": 4.47}, "frozen_removal_energy": {"about": "The energy to take the kicked atoms far away with every atom frozen, theirs and the slab's, as single points on the r²SCAN structure. The slab and the free atoms are each neutral, and each the lowest that a few starting spins led to. The other methods start from r²SCAN's electronic states, and only rVV10 has long-range dispersion. Nothing relaxes, so it's more than a desorption energy.", "eV": {"r²SCAN": 10.1, "r²SCAN+rVV10": 10.44, "PBEsol": 9.65, "RPBE": 8.28, "HSE06": 10.06}, "the_methods": "agree that it costs energy", "spread_eV": 2.16, "spread_%_of_r²SCAN's": 21.4, "moments_in_r²SCAN_μB": {"free AlCl": 0, "the slab that is left": 1.97}}, "trials_in_r²SCAN": [{"kick_eV": 9.001, "outcome": "AlCl₃ comes clear, but would fall back", "after_fs": 624, "steps_calculated": 227, "highest_rise_of_the_group's_centre_Å": 5.03, "binding_that_remains_eV": 0.0, "spare_eV": 0.0, "drift_of_the_total_energy_%_of_the_kick": 8.6}, {"kick_eV": 9.496, "outcome": "AlCl₃ leaves", "after_fs": 261, "steps_calculated": 109, "highest_rise_of_the_group's_centre_Å": 4.98, "binding_that_remains_eV": 0.1, "spare_eV": 0.22, "drift_of_the_total_energy_%_of_the_kick": 3.5}, {"kick_eV": 11.55, "outcome": "AlCl₃ leaves", "after_fs": 164, "steps_calculated": 85, "highest_rise_of_the_group's_centre_Å": 5.39, "kinetic_energy_along_the_normal_eV": 1.91, "binding_that_remains_eV": 0.15, "spare_eV": 1.64, "drift_of_the_total_energy_%_of_the_kick": 1.5}, {"kick_eV": 14.44, "outcome": "AlCl₃ leaves", "after_fs": 130, "steps_calculated": 79, "highest_rise_of_the_group's_centre_Å": 5.47, "kinetic_energy_along_the_normal_eV": 3.86, "binding_that_remains_eV": 0.12, "spare_eV": 3.62, "drift_of_the_total_energy_%_of_the_kick": 1.1}], "the_slowest_flight_that_left": {"about": "In r²SCAN, after the kick of 9.496 eV. The rise, the kinetic energy and the pull are along the normal, for the centre of mass of the kicked atoms with any ligands that hung on them, less any that have broken away. Their moment is that within the PAW spheres, which hold only part of it.", "columns": ["fs", "rise_Å", "kinetic_energy_eV", "the_cell's_potential_energy_eV", "pull_back_eV_per_Å", "moment_μB"], "rows": [[9.61, 0.51, 8.05, 1.28, 4.51, 0.0], [21.25, 1.04, 5.7, 2.41, 3.76, 0.0], [34.69, 1.56, 4.22, 3.1, 2.09, 0.0], [48.77, 2.04, 3.38, 4.27, 1.53, 0.0], [64.82, 2.53, 2.69, 5.35, 1.29, 0.0], [84.37, 3.06, 2.07, 5.15, 1.07, 0.0], [104.2, 3.53, 1.67, 5.32, 0.0], [127.23, 4.06, 1.89, 5.26, -0.42, 0.0], [149.17, 4.53, 0.87, 6.24, 3.96, 0.0]], "hardest_pull_eV_per_Å": 4.69, "at_a_rise_of_Å": 0.67, "as_AlCl₃_comes_clear": {"angle_from_the_normal_deg": 49, "kinetic_energy_of_its_sideways_motion_eV": 0.63, "kinetic_energy_of_its_rotation_and_vibration_eV": 2.34, "kinetic_energy_of_the_slab_eV": 0.84, "largest_move_of_an_atom_of_the_slab_Å": 0.35}}, "tests_of_the_method": {"The frozen removal energy in r²SCAN on a shifted 2×2 mesh": {"eV": 10.11, "difference_eV": 0.01, "difference_%": 0.0}}, "structure": {"about": "In Å, with atoms counted from 0.", "cell": [[12.576, 0.0, 0.0], [-6.288, 10.891, 0.0], [0.0, 0.0, 23.5]], "symbols": ["Al", "Al", "Al", "Al", "Al", "Al", "Al", "O", "O", "O", "O", "O", "O", "O", "O", "O", "O", "O", "O", "O", "O", "O", "O", "O", "O", "O", "O", "O", "Al", "Al", "Al", "Al", "Al", "Al", "Al", "Al", "Al", "Al", "Al", "Al", "Al", "Al", "O", "O", "O", "O", "O", "O", "O", "O", "O", "O", "O", "O", "O", "O", "O", "O", "O", "O", "O", "O", "O", "Al", "Al", "Al", "Al", "Al", "Al", "Al", "Al", "Al", "Al", "Al", "Al", "Al", "Al", "O", "O", "O", "O", "O", "O", "O", "O", "O", "O", "O", "O", "O", "O", "O", "O", "O", "O", "O", "O", "O", "Al", "Al", "Al", "Al", "Al", "Al", "Al", "Al", "Al", "Al", "Al", "Al", "Al", "Al", "O", "O", "O", "O", "O", "O", "O", "O", "O", "O", "O", "O", "O", "O", "O", "Al", "Al", "Al", "Al", "Al", "Al", "Al", "O", "O", "Cl", "Cl", "Cl", "Cl", "Cl", "Cl", "Cl", "Cl"], "positions": [[0.001, 0.0, 2.0], [-0.897, 4.668, 2.0], [-1.796, 9.335, 2.0], [3.594, 3.112, 2.0], [2.696, 7.78, 2.0], [8.085, 1.556, 2.0], [7.187, 6.224, 2.0], [-3.37, 9.925, 2.137], [2.019, 3.702, 2.137], [1.121, 8.369, 2.137], [6.511, 2.146, 2.137], [5.612, 6.814, 2.137], [11.002, 0.59, 2.137], [-2.472, 5.258, 2.137], [3.871, 1.453, 2.137], [2.972, 6.121, 2.137], [2.074, 10.788, 2.137], [7.464, 4.565, 2.137], [6.565, 9.233, 2.137], [-0.621, 3.009, 2.137], [-1.519, 7.677, 2.137], [1.299, 1.069, 2.137], [0.401, 5.737, 2.137], [-0.498, 10.404, 2.137], [4.892, 4.181, 2.137], [3.994, 8.848, 2.137], [9.383, 2.625, 2.137], [-4.091, 7.293, 2.137], [0.899, 2.594, 3.002], [0.001, 7.261, 3.002], [5.39, 1.038, 3.002], [4.492, 5.705, 3.002], [3.594, 10.373, 3.002], [8.984, 4.149, 3.002], [-4.49, 8.817, 3.002], [2.691, 0.514, 3.27], [1.796, 5.19, 3.27], [0.902, 9.853, 3.269], [6.293, 3.629, 3.276], [5.388, 8.302, 3.271], [10.782, 2.074, 3.274], [-2.696, 6.742, 3.272], [0.626, 4.049, 4.275], [-0.296, 8.706, 4.283], [5.115, 2.496, 4.284], [4.217, 7.151, 4.283], [9.599, 0.933, 4.274], [8.686, 5.591, 4.288], [-4.777, 10.265, 4.262], [-0.211, 1.623, 4.279], [-1.129, 6.307, 4.271], [4.289, 0.061, 4.276], [3.391, 4.723, 4.292], [2.468, 9.409, 4.28], [7.874, 3.18, 4.304], [6.963, 7.839, 4.276], [2.298, 2.123, 4.281], [1.404, 6.787, 4.275], [6.798, 0.542, 4.293], [5.887, 5.218, 4.299], [4.996, 9.903, 4.276], [10.376, 3.666, 4.285], [-3.09, 8.331, 4.277], [0.017, 0.005, 5.176], [-0.914, 4.685, 5.132], [-1.808, 9.325, 5.139], [3.602, 3.099, 5.129], [2.693, 7.79, 5.16], [8.107, 1.553, 5.168], [7.189, 6.229, 5.139], [0.91, 2.577, 5.598], [-0.038, 7.288, 5.615], [5.39, 0.987, 5.603], [4.509, 5.704, 5.623], [3.626, 10.379, 5.596], [8.978, 4.145, 5.651], [-4.503, 8.822, 5.596], [-0.591, 3.26, 6.422], [-1.502, 7.911, 6.575], [3.861, 1.655, 6.412], [2.984, 6.315, 6.443], [8.442, 0.136, 6.514], [7.39, 4.777, 6.516], [6.546, 9.445, 6.434], [1.12, 0.959, 6.449], [0.163, 5.632, 6.389], [-0.665, 10.217, 6.477], [4.696, 4.118, 6.595], [3.776, 8.734, 6.42], [9.206, 2.46, 6.507], [8.315, 7.208, 6.452], [-3.216, 9.849, 6.412], [2.241, 3.636, 6.5], [1.274, 8.233, 6.489], [6.703, 1.995, 6.419], [5.802, 6.683, 6.528], [11.173, 0.504, 6.475], [-2.299, 5.169, 6.457], [2.637, 0.536, 7.528], [1.686, 5.22, 7.182], [1.013, 9.899, 7.336], [6.298, 3.484, 7.38], [5.34, 8.35, 7.325], [10.884, 2.134, 7.356], [-2.604, 6.73, 7.636], [-0.021, 0.021, 7.792], [-1.004, 4.607, 7.711], [-1.979, 9.395, 7.652], [3.652, 2.95, 7.678], [2.667, 7.657, 7.789], [8.001, 1.55, 7.799], [7.311, 6.301, 7.65], [1.716, 6.386, 8.568], [5.137, 9.783, 8.574], [-2.138, 3.497, 8.518], [-2.929, 8.268, 8.654], [-4.774, 10.42, 8.6], [0.577, 4.256, 8.678], [5.134, 2.674, 8.576], [4.246, 7.53, 8.64], [8.69, 5.761, 8.598], [-2.158, 10.894, 8.558], [2.147, 9.176, 8.608], [7.666, 3.137, 8.565], [6.769, 7.744, 8.625], [-0.384, 1.593, 8.534], [-1.179, 6.126, 8.657], [0.859, 2.561, 9.302], [0.334, 5.913, 9.541], [5.379, 1.034, 9.278], [5.478, 7.443, 9.918], [3.605, 9.713, 9.389], [8.965, 4.141, 9.276], [-4.473, 8.837, 9.244], [0.552, 11.261, 8.507], [2.413, 2.102, 8.585], [-5.204, 8.451, 11.268], [5.739, 5.352, 10.216], [5.427, 0.989, 11.373], [4.078, 8.674, 11.316], [9.469, 0.957, 9.685], [9.084, 4.15, 11.373], [0.421, 6.38, 11.557], [0.861, 2.578, 11.397]], "held_atoms": [0, 1, 2, 3, 4, 5, 6, 7, 8, 9, 10, 11, 12, 13, 14, 15, 16, 17, 18, 19, 20, 21, 22, 23, 24, 25, 26, 27, 28, 29, 30, 31, 32, 33, 34], "kicked_atoms": [130, 137], "direction_of_the_kick": [0, 0, 1], "moves_of_over_0.2_Å_by_the_end_of_the_trial_at_9.496_eV": {"Al 102": [0.08, -0.03, 0.24], "O 119": [-0.2, 0.24, 0.15], "Al 130": [0.0, 1.78, 4.33], "Al 131": [0.01, -0.21, -0.23], "Al 133": [0.01, -0.01, -0.31], "Cl 136": [-0.4, -0.58, 2.81], "Cl 137": [-0.15, 5.57, 5.42], "Cl 139": [-0.48, 0.52, 1.78], "Cl 141": [-0.29, -0.02, -0.05]}}, "run_times": ["r²SCAN relaxation in VASP (144 atoms): 820 s on 32 vCPUs (AMD EPYC).", "single point in VASP (r²SCAN), 8 runs (140 to 144 atoms): 82 to 1,412 s each on 32 vCPUs (AMD EPYC, Intel Xeon).", "single points of a free atom or molecule in VASP, in several spin states (r²SCAN), 5 runs (2 to 4 atoms): 32 to 60 s each on 16 vCPUs (AMD EPYC, Intel Xeon).", "a leg of a r²SCAN trajectory in VASP, 10 runs (144 atoms): 290 to 4,790 s each on 32 vCPUs (AMD EPYC, Intel Xeon).", "single points in VASP (r²SCAN, r²SCAN+rVV10, PBEsol, RPBE), 2 runs (142 to 144 atoms): 243 to 459 s each on 32 vCPUs (AMD EPYC).", "single points of a free atom or molecule in VASP, in several spin states (r²SCAN, r²SCAN+rVV10, PBEsol, RPBE) (2 atoms): 48 s on 16 vCPUs (Intel Xeon).", "r²SCAN single point in VASP, with Bader's charges by critic2 (144 atoms): 103 s on 32 vCPUs (AMD EPYC).", "single points in VASP (r²SCAN, HSE06), 2 runs (142 to 144 atoms): 737 to 2,441 s each on 32 vCPUs (AMD EPYC).", "single points of a free atom or molecule in VASP, in several spin states (r²SCAN, HSE06) (2 atoms): 54 s on 16 vCPUs (Intel Xeon)."]}